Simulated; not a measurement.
{"material": "amorphous SiO₂/largely crystalline HfO₂ with an oxide layer of 75% Ta and 25% V", "family": "dipole layers between amorphous silica and largely crystalline hafnia", "design": {"dopant": "Ta", "codopant": "V", "share": 25}, "added_cations_1e14_per_cm2": {"Ta": 5.44, "V": 1.81}, "method": "Learned potentials made this structure. NEP89 quenched the two films, and PET-MAD relaxed them, and then, with every mass set to 25 u, melted the middle of the stack at 5000 K, held it at 3200 K for 4.5 ps, cooled it to 1400 K in 9 ps and then to 100 K, and relaxed it. r²SCAN at 500 eV (PAW, Γ point, dipole correction) then relaxed it for up to 12 steps, towards 0.12 eV/Å. Atoms tagged 0 stayed where the potentials put them, and those tagged 2 moved as one body. The undoped stacks' and crystalline oxides' values were calculated beforehand in the DFT code, with the same PAW files. A threshold shift is the vacuum step of a blank, which is the same stack with a layer of HfO₂, less this stack's.", "check_against_measurements": "This method missed its check: for six elements, differences between mean shifts were 0.32 V off, where 0.25 was allowed and predicting no change gives 0.44. That supports a large change's direction, and not its size. The other quantities are unchecked. No measured shift was compared for V.", "limits": "There is no silicon channel, gate metal or fixed charge, and the layer was put at the interface by hand. The potentials have no explicit long-range electrostatics. PET-MAD's energies favour large dipoles more than r²SCAN's do, so it probably exaggerates differences between layers. The slab's free faces can set its gap. The melt's height is fixed by an assumed volume for each oxide, which the added thickness mostly repeats.", "note": "This is one small glass. Its step scatters from glass to glass by 0.6 to 1.2 V, depending on the layer, so only the mean of many is a prediction. A state's shares are as the DFT code divides it among the atoms, and another division would give other shares.", "zero_of_the_shifts": "The blank only adds HfO₂ to HfO₂, which should shift nothing, yet its vacuum step lies 0.26 ± 0.05 V from that of the stack with no layer, for an unknown cause. So the zero of these shifts is unsure by about that much, and those from the blank were mostly more negative than the measured ones. This layer's mean shift is negative from the blank and positive from the stack with no layer, so the calculation doesn't show which way it moves a threshold.", "threshold_shift_of_all_cells_V": {"mean": -0.199, "standard_error": 0.051, "cells": 126, "mean_from_the_stack_with_no_layer": 0.058}, "r2SCAN": {"vacuum_step_hafnia_less_silica_eV": -1.558, "slab_gap_eV": 2.962, "highest_filled_state_shares": {"O": 0.95, "Si": 0.0, "Hf": 0.02, "Ta": 0.01, "V": 0.01}, "lowest_empty_state_shares": {"O": 0.28, "Si": 0.0, "Hf": 0.03, "Ta": 0.05, "V": 0.65}, "threshold_shift_V": 0.504, "largest_force_left_eV_per_angstrom": 0.245, "dopants": {"Ta": {"effective_coordination_number": 5.07, "oxygen_bond_angstrom": 1.947, "share_of_its_oxygens_on_Si": 0.21, "share_of_its_oxygens_on_Hf": 0.72}, "V": {"effective_coordination_number": 3.9, "oxygen_bond_angstrom": 1.7, "share_of_its_oxygens_on_Si": 0.25, "share_of_its_oxygens_on_Hf": 0.62}}, "Si_O_Si_bridges": 44, "oxygens_on_one_Si": 8, "O_O_bonds": 0}, "structure_from_the_learned_potentials": {"cell_angstrom": [10.5, 10.5, 30.0], "elements": "O Si O O O Si Si Si Si O O Si O O Si O O Si O O O Si O O O O O Si Si Si O O O O O Si O Si O Si O O O Si Si O O O Si Si O O Si O Si O O O O O O Si O O Si O O O O O O Si Hf O O Hf O Hf O Hf O O Hf O Hf O O O O O Hf Hf Hf O O Hf O O O Hf O Hf O Hf O O O O Hf Hf Hf Hf O Hf O O O Hf O O O O O Hf O Hf O O O O Hf O O O O Hf O O O O O Hf O O Ta Ta Ta O O O Ta O O O O O O O O O O Ta V O O O Ta O O V O O", "tags": "0001011010000111101011011110001101000101110000011001111010000110010101112222112111222211111122212211222211112211122221122121221111122111212222111111111111111111111111111111", "positions_angstrom": [[9.705, 2.914, 5.359], [5.353, 4.503, 6.77], [2.316, 9.972, 5.884], [6.269, 3.565, 10.607], [0.91, 6.389, 7.7], [8.699, 2.789, 13.827], [4.885, 10.267, 11.676], [0.956, 6.766, 6.1], [2.318, 6.981, 13.386], [6.154, 0.969, 7.966], [7.594, 1.298, 5.797], [10.492, 2.656, 8.51], [0.578, 3.699, 7.414], [9.029, 6.47, 10.139], [4.999, 2.618, 10.968], [1.168, 7.238, 9.929], [3.404, 10.189, 12.244], [9.18, 1.547, 6.136], [5.141, 9.966, 10.111], [6.654, 5.392, 6.391], [1.408, 3.501, 11.772], [1.904, 9.656, 12.072], [1.204, 1.643, 8.887], [1.044, 10.277, 13.296], [7.689, 8.726, 10.186], [5.399, 1.337, 11.903], [9.311, 3.509, 12.518], [7.882, 5.614, 7.396], [3.874, 9.891, 6.42], [2.011, 6.292, 8.885], [1.203, 6.562, 14.475], [6.403, 6.262, 10.058], [5.508, 2.968, 6.253], [2.868, 5.715, 12.54], [10.183, 0.298, 5.786], [0.75, 9.684, 6.349], [4.953, 0.424, 5.718], [7.692, 7.21, 9.653], [9.308, 1.839, 7.734], [2.63, 4.528, 11.441], [1.602, 10.076, 10.545], [3.934, 3.605, 11.614], [0.666, 5.363, 5.277], [6.073, 1.426, 6.4], [3.725, 6.947, 6.583], [9.153, 5.271, 6.552], [5.13, 4.514, 8.391], [2.448, 5.049, 9.874], [10.399, 3.996, 11.426], [10.303, 4.247, 6.093], [4.221, 5.457, 6.125], [10.058, 3.452, 9.904], [0.693, 0.104, 9.33], [9.907, 8.397, 11.54], [6.332, 4.72, 9.488], [3.804, 10.355, 7.985], [9.675, 0.017, 9.945], [2.442, 7.147, 5.647], [4.506, 8.368, 6.346], [0.769, 9.697, 7.983], [0.193, 8.203, 5.884], [10.374, 6.982, 10.867], [8.244, 10.396, 12.21], [7.91, 7.113, 8.047], [4.909, 0.551, 8.934], [1.861, 8.054, 12.284], [7.689, 4.542, 8.617], [4.388, 1.916, 9.633], [3.37, 6.848, 8.179], [5.834, 9.416, 12.634], [0.125, 5.611, 11.711], [8.857, 9.559, 11.008], [1.013, 6.517, 24.284], [1.005, 2.514, 22.716], [1.013, 5.04, 22.9], [4.511, 1.263, 24.296], [6.591, 7.426, 18.723], [8.159, 2.286, 20.658], [2.763, 5.366, 24.716], [0.998, 2.119, 20.588], [6.951, 5.167, 17.374], [8.473, 3.658, 15.19], [6.261, 3.926, 23.19], [6.263, 0.114, 24.723], [1.01, 1.26, 24.296], [8.009, 10.293, 22.902], [6.44, 1.16, 20.452], [1.431, 8.931, 18.983], [2.788, 1.027, 20.786], [9.886, 3.363, 17.603], [6.27, 5.0, 19.501], [4.567, 2.297, 20.557], [8.012, 6.516, 24.287], [4.508, 7.763, 22.709], [1.011, 10.295, 22.895], [9.87, 4.773, 19.069], [2.76, 2.556, 24.671], [8.006, 2.516, 22.711], [5.335, 7.394, 16.296], [8.331, 9.756, 16.891], [6.264, 7.806, 24.664], [8.01, 1.264, 24.295], [4.512, 10.291, 22.908], [2.761, 3.924, 23.195], [8.121, 7.659, 16.574], [9.757, 1.156, 20.514], [6.249, 2.528, 16.898], [8.068, 9.39, 19.043], [6.261, 9.178, 23.192], [9.76, 9.18, 23.181], [1.539, 2.776, 17.14], [2.789, 4.961, 19.518], [3.428, 9.948, 16.899], [4.512, 6.51, 24.291], [2.755, 7.809, 24.662], [9.754, 2.56, 24.672], [8.007, 7.766, 22.702], [1.133, 7.772, 20.579], [9.768, 3.705, 20.994], [9.762, 5.371, 24.714], [4.51, 5.04, 22.901], [4.577, 3.74, 19.21], [9.762, 7.811, 24.652], [6.11, 10.054, 19.244], [4.508, 2.512, 22.711], [2.76, 9.177, 23.187], [2.839, 3.614, 21.096], [10.176, 5.943, 17.309], [2.904, 6.507, 20.962], [0.856, 6.002, 19.73], [7.944, 7.785, 20.495], [9.762, 0.116, 24.712], [6.262, 5.364, 24.715], [9.776, 8.474, 21.028], [8.383, 5.961, 19.811], [4.835, 1.156, 16.588], [2.757, 0.114, 24.715], [0.974, 3.99, 15.563], [8.011, 5.043, 22.899], [1.014, 7.765, 22.698], [6.258, 2.557, 24.666], [9.759, 3.928, 23.195], [6.291, 3.656, 21.089], [6.113, 6.423, 20.999], [4.523, 7.492, 20.595], [2.762, 10.242, 19.246], [6.832, 0.24, 13.643], [3.409, 7.859, 14.29], [5.283, 0.604, 14.75], [3.385, 2.428, 16.696], [8.057, 3.006, 16.954], [2.839, 8.997, 21.055], [4.47, 0.911, 18.882], [7.695, 9.858, 14.971], [9.66, 1.531, 14.23], [4.465, 6.174, 19.133], [6.314, 10.178, 17.267], [10.165, 9.698, 15.866], [2.403, 7.251, 16.816], [6.18, 8.912, 21.027], [8.583, 1.243, 17.033], [3.689, 8.262, 16.105], [6.786, 6.867, 17.148], [1.211, 3.522, 19.191], [7.839, 3.482, 19.009], [2.324, 4.826, 17.496], [1.131, 5.701, 16.22], [1.3, 1.231, 15.723], [4.38, 8.866, 19.166], [0.282, 0.358, 14.787], [7.281, 2.112, 13.536], [1.566, 1.094, 18.614]]}, "structure_after_r2SCAN": {"cell_angstrom": [10.5, 10.5, 30.0], "elements": "O Si O O O Si Si Si Si O O Si O O Si O O Si O O O Si O O O O O Si Si Si O O O O O Si O Si O Si O O O Si Si O O O Si Si O O Si O Si O O O O O O Si O O Si O O O O O O Si Hf O O Hf O Hf O Hf O O Hf O Hf O O O O O Hf Hf Hf O O Hf O O O Hf O Hf O Hf O O O O Hf Hf Hf Hf O Hf O O O Hf O O O O O Hf O Hf O O O O Hf O O O O Hf O O O O O Hf O O Ta Ta Ta O O O Ta O O O O O O O O O O Ta V O O O Ta O O V O O", "tags": "0001011010000111101011011110001101000101110000011001111010000110010101112222112111222211111122212211222211112211122221122121221111122111212222111111111111111111111111111111", "positions_angstrom": [[9.705, 2.914, 5.359], [5.353, 4.503, 6.77], [2.316, 9.972, 5.884], [6.29, 3.6, 10.606], [0.91, 6.389, 7.7], [8.966, 2.653, 13.846], [5.213, 10.29, 11.642], [0.956, 6.766, 6.1], [2.804, 7.061, 13.283], [6.154, 0.969, 7.966], [7.594, 1.298, 5.797], [10.492, 2.656, 8.51], [0.578, 3.699, 7.414], [9.092, 6.449, 10.111], [5.074, 2.598, 10.975], [1.21, 7.2, 9.978], [3.727, 10.219, 12.193], [9.18, 1.547, 6.136], [5.324, 9.975, 10.063], [6.654, 5.392, 6.391], [1.464, 3.502, 11.769], [2.246, 9.692, 11.936], [1.204, 1.643, 8.887], [1.361, 10.444, 13.053], [7.837, 8.718, 10.209], [5.653, 1.369, 11.881], [9.333, 3.348, 12.443], [7.882, 5.614, 7.396], [3.874, 9.891, 6.42], [2.011, 6.292, 8.885], [1.819, 6.706, 14.504], [6.449, 6.281, 10.069], [5.508, 2.968, 6.253], [3.063, 5.742, 12.376], [10.183, 0.298, 5.786], [0.75, 9.684, 6.349], [4.953, 0.424, 5.718], [7.752, 7.206, 9.655], [9.308, 1.839, 7.734], [2.703, 4.499, 11.39], [1.886, 10.052, 10.41], [3.963, 3.524, 11.626], [0.666, 5.363, 5.277], [6.073, 1.426, 6.4], [3.725, 6.947, 6.583], [9.153, 5.271, 6.552], [5.13, 4.514, 8.391], [2.453, 5.003, 9.826], [10.442, 3.946, 11.422], [10.303, 4.247, 6.093], [4.221, 5.457, 6.125], [10.084, 3.456, 9.894], [0.832, 0.094, 9.318], [10.024, 8.317, 11.611], [6.335, 4.744, 9.483], [3.804, 10.355, 7.985], [9.866, -0.029, 10.01], [2.442, 7.147, 5.647], [4.506, 8.368, 6.346], [0.769, 9.697, 7.983], [0.193, 8.203, 5.884], [10.415, 6.909, 10.899], [8.516, 10.397, 12.206], [7.91, 7.113, 8.047], [4.909, 0.551, 8.934], [2.176, 8.124, 12.255], [7.689, 4.542, 8.617], [4.397, 1.887, 9.676], [3.37, 6.848, 8.179], [6.167, 9.381, 12.54], [0.11, 5.552, 11.76], [9.049, 9.49, 11.01], [2.043, 6.313, 24.195], [2.034, 2.311, 22.627], [2.043, 4.836, 22.811], [5.541, 1.059, 24.208], [7.535, 7.317, 18.585], [9.172, 2.12, 20.581], [3.792, 5.162, 24.627], [2.026, 1.948, 20.448], [7.816, 5.041, 17.298], [8.997, 3.61, 15.144], [7.29, 3.722, 23.101], [7.293, -0.089, 24.634], [2.039, 1.056, 24.207], [9.039, 10.09, 22.813], [7.442, 1.01, 20.369], [2.383, 8.685, 18.885], [3.79, 0.846, 20.644], [10.785, 3.326, 17.406], [7.252, 4.862, 19.43], [5.547, 2.122, 20.468], [9.041, 6.312, 24.198], [5.537, 7.56, 22.62], [2.041, 10.091, 22.806], [10.849, 4.635, 18.978], [3.79, 2.353, 24.582], [9.036, 2.312, 22.622], [6.238, 7.38, 16.069], [9.172, 9.604, 16.792], [7.293, 7.602, 24.575], [9.04, 1.061, 24.206], [5.542, 10.087, 22.818], [3.791, 3.721, 23.106], [8.994, 7.5, 16.45], [10.762, 1.0, 20.427], [7.106, 2.312, 16.893], [9.051, 9.229, 18.911], [7.29, 8.974, 23.103], [10.79, 8.977, 23.092], [2.413, 2.821, 16.937], [3.789, 4.803, 19.434], [4.258, 9.801, 17.047], [5.541, 6.307, 24.202], [3.784, 7.605, 24.572], [10.783, 2.357, 24.584], [9.036, 7.562, 22.613], [2.135, 7.567, 20.517], [10.768, 3.539, 20.884], [10.792, 5.167, 24.625], [5.54, 4.836, 22.812], [5.563, 3.571, 19.133], [10.791, 7.608, 24.562], [7.092, 9.897, 19.193], [5.537, 2.308, 22.622], [3.789, 8.973, 23.098], [3.806, 3.415, 20.994], [11.195, 5.958, 17.35], [3.912, 6.314, 20.891], [1.839, 5.783, 19.732], [8.954, 7.625, 20.392], [10.792, -0.087, 24.623], [7.291, 5.161, 24.626], [10.782, 8.298, 20.942], [9.343, 5.803, 19.688], [5.64, 0.991, 16.674], [3.786, -0.09, 24.626], [1.989, 4.132, 15.458], [9.04, 4.84, 22.81], [2.043, 7.562, 22.609], [7.288, 2.353, 24.576], [10.789, 3.724, 23.106], [7.298, 3.502, 21.006], [7.136, 6.286, 20.906], [5.513, 7.34, 20.519], [3.66, 10.042, 19.051], [7.287, -0.034, 13.702], [4.115, 7.814, 13.978], [5.696, -0.213, 14.966], [4.221, 2.267, 16.518], [8.89, 2.878, 16.928], [3.822, 8.788, 20.978], [5.461, 0.78, 18.788], [8.351, 9.624, 14.88], [10.051, 1.483, 14.16], [5.467, 6.015, 19.064], [7.23, 10.044, 17.215], [10.917, 9.654, 15.642], [3.492, 7.314, 16.478], [7.227, 8.749, 20.951], [9.458, 1.115, 16.931], [4.716, 8.417, 15.704], [7.632, 6.746, 17.014], [2.191, 3.36, 19.025], [8.805, 3.324, 18.93], [3.314, 4.845, 17.441], [2.119, 5.828, 16.212], [1.913, 1.342, 15.506], [5.392, 8.733, 19.153], [0.838, 0.445, 14.639], [7.542, 1.863, 13.859], [2.477, 0.92, 18.513]]}, "run_times": ["melt and quench of 2 cells with the learned potential PET-MAD, 64 runs (172 atoms): 2,149 to 5,078 s each on 4 vCPUs (AMD EPYC, Intel Xeon).", "r²SCAN relaxation, 128 runs (172 atoms): 144 to 738 s each on 16 vCPUs (AMD EPYC, Intel Xeon).", "HSE06 single point, 4 runs (172 atoms): 580 to 1,245 s each on 16 vCPUs (AMD EPYC, Intel Xeon)."]}